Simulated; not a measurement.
{"formula": "Ba2SrInO", "space_group": "P4/mmm", "property": "magnetic ground state among collinear orders", "method": {"name": "r²SCAN+rVV10", "program": "dft", "known_error": "On metals with no moment on V to Ni or in an f shell in our tests, it told rightly whether a magnet has a net moment or is an antiferromagnet in 4 of 7, gave moments to 7 of 18 that have no magnetic order, and made weak magnets' moments several times too large. Its competing phases and elements may have used any of our builds. Put on one zero, their energies agreed within 0.13 meV per atom in nine of ten, but about one magnetic run in fifty ended in another state."}, "notes": ["The moments are spins alone, and a site's is that within a sphere whose radius is about 0.4 of its atom's shortest bond."], "caution": "Some of these results are doubtful; see the notes after them.", "values": {"magnetic_order": "antiferromagnetic", "kind_of_order_is_decided_in_this_method": true, "net_moment_μB_per_formula_unit": 0.0, "site_moments_μB": {"In": [0.22, -0.22]}, "list_of_orders": [{"order": "the ground state's order (spins opposed in all of the In–In pairs at 5.07 Å and none at 5.54 Å)", "energy_meV_per_magnetic_atom": -31}, {"order": "spins opposed in all of the In–In pairs at 5.07 Å and half at 5.54 Å", "energy_meV_per_magnetic_atom": -9.7}, {"order": "parallel spins (0.1 μB on In)", "energy_meV_per_magnetic_atom": -4.9}, {"order": "spins opposed in none of the In–In pairs at 5.07 Å and half at 5.54 Å", "energy_meV_per_magnetic_atom": -3.7}, {"order": "no moments", "energy_meV_per_magnetic_atom": 0}]}, "structure": {"cell": {"a": 5.538, "c": 5.075}, "sites": [["Ba", "2e", 0, 0.5, 0.5], ["Sr", "1a", 0, 0, 0], ["In", "1c", 0.5, 0.5, 0], ["O", "1b", 0, 0, 0.5]], "relaxed_in": "r²SCAN+rVV10", "starting_structure": "a calculated one from the Alexandria database"}, "ground_state": {"method": "r²SCAN+rVV10", "program": "dft", "energy_above_hull_meV_per_atom": 31}, "notes_on_the_results": {"notes": ["By their coarse meshes of k-points, the list's energies can be several meV off.", "Spins are opposed in all of the In–In pairs at 5.07 Å and in none at 5.54 Å. The spins form alternating (001) layers, 5.1 Å apart. Only some starts reach its moments, and DFT often gives such a metal moments that the real one lacks, so this one's may not be real.", "This is the lowest state found from seven collinear starts. The list's distances and energies, per In, are from rougher runs with fewer k-points, on the structure relaxed from parallel spins. With the full k-points, and relaxed only where that promised a gain, this state lies 28 meV per In below the state without moments. Relaxing this order promised next to no gain, so its structure is the one to which the parallel start relaxed."]}}